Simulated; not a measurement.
{"formula": "ScTa3Ru4", "space_group": "Pmmm", "property": "plasma frequency and Fermi velocity", "method": {"name": "r²SCAN", "program": "The DFT code and BoltzTraP2 26.3.1", "known_error": "In our tests on 28 metals, its plasma frequencies missed the measured ones by 13% in the median and were mostly too high, most of all in the magnets Fe and FeSn, at 1.7 and 2.6 times the measured."}, "notes": ["BoltzTraP2 interpolated the bands from 1881 irreducible k-points. The sums over the Fermi surface are at 300 K, without spin–orbit coupling. The plasma frequency is Drude's, unscreened. All electrons are taken to have one mean free path λ, which isn't calculated. Correlations that make electrons heavier are left out.", "These are the figures of the magnetic order that is given, and can change much with that order.", "The remaining notes are on the crystal's structure and ground state.", "The magnetic orders were compared without spin–orbit coupling, which is strong on Ru, and can change which is lowest."], "caution": "The crystal's structure or ground state is in some doubt; see the notes after the results.", "structure": {"cell": {"a": 3.143, "b": 4.497, "c": 8.954}, "sites": [["Sc", "1a", 0, 0, 0], ["Ta", "1c", 0, 0, 0.5], ["Ta", "2r", 0, 0.5, 0.2487], ["Ru", "1f", 0.5, 0.5, 0], ["Ru", "1h", 0.5, 0.5, 0.5], ["Ru", "2s", 0.5, 0, 0.257]], "relaxed_in": "r²SCAN", "starting_structure": "a calculated one from the Alexandria database"}, "values": {"plasma_frequency_eV": 4.31, "rms_fermi_velocity_1e5_m_per_s": 3.75, "resistivity_times_mean_free_path_1e-16_ohm_m2": 11.6, "lowest_plasma_frequency_eV": 3.44, "highest_plasma_frequency_eV": 4.84, "resistivity_times_mean_free_path_along_best_axis_1e-16_ohm_m2": 9.56, "resistivity_times_mean_free_path_along_worst_axis_1e-16_ohm_m2": 17.1, "spin_polarisation_of_current_percent": 6}, "ground_state": {"method": "r²SCAN", "program": "dft", "energy_above_hull_meV_per_atom": 47, "magnetic_order": "ferromagnetic", "kind_of_order_is_decided_in_this_method": false}, "notes_on_the_results": {"notes": ["The plasma frequency is 4.84 eV along a, 4.52 along b and 3.44 along c, with a root mean square of 4.31.", "The resistivity times λ is 9.56 × 10⁻¹⁶ Ω m² along a, 10.5 along b and 17.1 along c, with a harmonic mean of 11.6.", "The mean plasma frequency is 3.14 eV for the majority spin and 2.95 eV for the minority spin, which add in squares. In these sums the two spins have 0.63 and 0.17 states per eV and atom, with root-mean-square velocities of 3.08 and 5.60 × 10⁵ m/s. With one relaxation time, the current's spin polarisation is 6%, in favour of the majority spin.", "The remaining notes are on the crystal's structure and ground state.", "The magnetic order is undecided, since the lowest states are too close to rank with confidence. DFT often gives a metal weak moments that the real one lacks, so this one's may not be real."]}, "run_times": {"this_property": ["r²SCAN single point with band energies, 10 runs (8 atoms, 704 k-points, spin-polarised): from 21 s (bands at 115 k-points) to 49 s (bands at 288 k-points) on 16 vCPUs, summing to 5.3 min.", "BoltzTraP2, band interpolation and Boltzmann transport, 4 runs (8 atoms): from 10 s (21 bands, 115 irreducible k-points) to 30 s (22 bands, 1,881 irreducible k-points) on 4 vCPUs (AMD EPYC), summing to 65 s.", "Together these used 90 vCPU-minutes."]}}